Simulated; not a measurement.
{"step": "CoCl2* + Si* → CoCl* + SiCl*", "face": "CoSi(100)", "about": "Part of a network of reactions for the thermal atomic layer deposition of CoSi on itself. The slab was cut from the crystal at rev-vdW-DF2's lattice (a = 4.419 Å), and is 7.5 Å thick, with its lowest 50% of atoms held and Co and Si outermost. In rev-vdW-DF2 it had the lowest surface energy, by only 1 to 3%, of 29 endings of 6 low-index faces that aren't polar, each in its smallest cell, at chemical potentials midway between those of the film's equilibria with its two neighbouring solids. In rev-vdW-DF2's tests of this slab with Cl, CO and an adatom, a finer k-mesh than the energies' moved an energy of adsorption by up to 0.008 eV (0.5%), a wider cell (where the site was the same) by 0.005 eV (0.3%), and more held layers by 0.01 eV (0.7%), where the percentages are of those energies' mean size. The clean slab has no moment in rev-vdW-DF2, but r²SCAN+rVV10 has a magnetic state that is 20 meV an atom lower, which isn't used.", "method": "Plane-wave PAW DFT in our DFT code. rev-vdW-DF2 made the structures and vibrations, from starts that learned potentials proposed, and r²SCAN+rVV10, optB88-vdW and RPBE are single points on those structures. optB88-vdW is close kin to rev-vdW-DF2, so their agreement shows little, and RPBE has no dispersion, so it binds large fragments too weakly. A star marks what is adsorbed. Each fragment is alone in its cell on a clean face, where a film that grows is crowded and rough. Energies are electronic, with no zero-point energy unless they say so. The slab is Co48Si48, with its lowest 48 atoms held, in a cell of 1.17 nm² by 25 Å, with a dipole correction. Its k-mesh is 2×2 shifted for structures and 3×3 for energies, which are extrapolated from a Gaussian smearing of 0.2 eV. Each energy had a search for lower electronic states. rev-vdW-DF2's also tested for a magnet, and the other methods have spin only where it found one. Wavenumbers are with the slab held still, so by the reduced mass the stretch of a bond to one of its atoms is too low, by up to about half where that atom is much the lighter. Reactants and products are each at their lowest found, and apart, from runs that aren't among those timed here. For a metal complex that any cycle doses, a whole silane, H2, O2, O3 and N2O, that is only among the forms in which it lands from the gas. Atoms count as bonded within 1.22 times the sum of their covalent radii plus 0.1 Å, and hollows of different stacking aren't told apart.", "search": "The learned potential PET-MAD began 18 scans and 40 guesses with the bonds half made, and refined the lowest, which it also tried at 24 other places. Another learned potential climbed from 32 copies of the lowest tops. DFT tried 2 of the lowest paths, and a lower one may exist. Moves between sites and conformers are taken to be faster than the step. One calculator jumped between all these structures, which is the likely cause of any warning on its trajectory's energy.", "known_errors": ["Against 15 barriers of small molecules on Ru, Rh, Ir and NiAl, derived from measurements (three are those of functionals that match molecular beams, one of them RPBE), the mean absolute error was 0.41 eV (46% of the mean size) in rev-vdW-DF2, 0.50 (55%) in r²SCAN+rVV10, 0.35 (39%) in optB88-vdW and 0.16 (18%) in RPBE. On average rev-vdW-DF2 put the 7 from the gas 0.56 eV (77%) too low, the 5 splittings on the surface 0.29 eV (31%) too low and the 3 recombinations 0.28 eV (22%) too high. In rev-vdW-DF2, 29 differences between them of over 0.2 eV (0.87 on average) were 58% off, and 86% had the right sign. So rev-vdW-DF2 missed our pass mark (0.2 eV and 25%, with differences under 50% off and 85% right in sign). RPBE met it. Trends between faces are barely tested. No measured case had a halogen, a precursor or a large ligand, or was on Mo or a silicide.", "In all 26 whole reactions that were checked against tabulated enthalpies (of metal halides, carbonyls and RuO₄), all four methods put the way from the gaseous precursor to the film too far uphill, by a mean 1.6 to 1.9 eV a molecule (47% to 57% of the mean size). Their spread doesn't show this error, and how it's shared among the steps is unknown.", "A random 162 steps were searched again on PET-MAD alone, about three times as hard and from another seed. In rev-vdW-DF2 its top was over 0.1 eV lower (about 14% of a typical barrier) in 24, and that much higher in 11. Only 10 of the lower ones were converged saddles that lead to the products, and those were at most 0.5 eV lower.", "As a test of the program alone, VASP made r²SCAN+rVV10 single points on the same structures for 1099 steps of smaller fragments without spin. Its barriers differed from our DFT code's by a mean 0.004 eV (0.6% of their mean size), and by at most 0.03."], "outcome": "The top is a saddle that was converged on DFT's forces, with a negative curvature along its mode. DFT relaxations from its two sides gave the structures before and after it. Those could stop at 0.05 eV/Å, so either may be a shelf and no true minimum. It's the highest point of a path of several stages, not all of which DFT followed.", "top_above_the_reactants_eV": {"rev-vdW-DF2": 0.06, "r²SCAN+rVV10": 0.14, "optB88-vdW": 0.08, "RPBE": -0.08, "range": "0.22 eV, of values near zero (0.08 eV without RPBE)"}, "reaction_energy_eV": {"rev-vdW-DF2": 0.44, "r²SCAN+rVV10": 0.62, "optB88-vdW": 0.41, "RPBE": 0.32, "range": "0.30 eV, 67% of their mean size (0.21 eV without RPBE)", "signs": "agree"}, "rates": {"about": "By transition-state theory, at kT/h over the highest in free energy of the top and the two sides, with no tunnelling, diffusion or count of equivalent paths. Where two fragments meet, a constant is per site, and is to be multiplied by both coverages. The adsorbate's atoms vibrate harmonically on a rigid slab, with imaginary modes and those under 50 cm⁻¹ raised to that, which understates the entropy of what is loosely bound.", "°C": [200, 300, 400], "forward": {"rev-vdW-DF2_zero_point_change_to_the_top_eV": 0.0, "rev-vdW-DF2_prefactor_over_the_top_at_300_°C_per_s": "4.9e+12", "log10_rate_constant_per_s": {"rev-vdW-DF2": [8.8, 9.7, 10.3], "r²SCAN+rVV10": [6.9, 8.1, 9.0], "optB88-vdW": [9.1, 9.9, 10.5], "RPBE": [10.1, 10.8, 11.3], "range": [3.2, 2.7, 2.3], "range_without_RPBE": [2.2, 1.8, 1.5]}}, "backward": "In every method its free energy only falls, so it's at the theory's ceiling of kT/h, about 1e13 per s."}, "in_rev-vdW-DF2": {"apart": {"CoCl2*": "Co to 3 Co and 2 Si; Cl to 1 Co (×2)", "Si*": "Si to 3 Co and 2 Si", "CoCl*": "Co to 3 Co and 2 Si; Cl to 1 Co", "SiCl*": "Si to 2 Co and 3 Si; Cl to 1 Co"}, "along_the_path": {"before": {"eV_against_the_top_on_the_structures_mesh": -0.21, "parting_Co1–Cl2_Å": 2.32, "forming_Cl2–Si4_Å": 2.27, "bonded": "Co to 2 Co and 2 Si; Cl to 1 Co; Si to 2 Co and 2 Si"}, "top": {"eV_against_the_top_on_the_structures_mesh": 0.0, "parting_Co1–Cl2_Å": 3.08, "forming_Cl2–Si4_Å": 2.11, "bonded": "Co to 2 Co and 2 Si; Cl to 1 Co; Si to 2 Co and 1 Si"}, "after": {"eV_against_the_top_on_the_structures_mesh": -0.32, "parting_Co1–Cl2_Å": 3.99, "forming_Cl2–Si4_Å": 2.21, "bonded": "Co to 2 Co and 2 Si; Cl to 1 Co (×2); Si to 3 Co and 1 Si"}}, "at_the_top": {"bonds_to_the_slab_Å": {"Co1–Si(s)": [2.17, 2.24], "Co1–Co(s)": [2.59, 2.61], "Cl3–Co(s)": [2.3], "Si4–Co(s)": [2.24, 2.36], "Si4–Si(s)": [2.42]}, "own_bonds_Å": {"Co1–Cl3": 2.17, "Co1–Si4": 2.25, "Cl2–Si4": 2.11}, "bader_charge_e": -0.54, "bader_charges_e": {"Co1": -0.27, "Cl2": -0.68, "Cl3": -0.49, "Si4": 0.89}, "work_function_eV": {"clean": 4.79, "with_it": 5.21}, "d_band_centre_of_the_bonded_atoms_when_clean_eV": -1.15, "largest_move_of_a_slab_atom_Å": 0.22, "wavenumbers_cm-1": "56i 28 72 124 137 160 186 198 225 315 361 497", "structure_Å": "Co1 0.00 0.00 1.21; Cl2 -2.12 0.10 3.45; Cl3 1.81 0.40 2.33; Si4 -2.24 0.18 1.34; Co(s) -1.53 0.01 -0.91; Si(s) 0.61 -0.93 -0.74; Si(s) 0.00 1.84 0.06; Co(s) 2.26 0.55 0.07; Si(s) -3.16 -1.62 0.00; Co(s) -3.96 0.64 -0.02"}}, "notes": ["In rev-vdW-DF2, r²SCAN+rVV10, optB88-vdW, RPBE the top lies below the reactants or the products, so the barrier is only the rise to the higher of those."], "notes_on_the_results": {"doubts": ["CoCl* has a moment, but r²SCAN+rVV10 would make the whole slab a magnet. So that method ran without spin, and its energy includes rev-vdW-DF2's change with spin, of -0.07 eV."]}, "run_times": ["a search for a fragment's poses with the learned potential PET-MAD (99 atoms): 795 s on 16 vCPUs (AMD EPYC).", "a search for a step's saddles with the learned potential PET-MAD (100 atoms): 1,175 s on 16 vCPUs (AMD EPYC).", "rev-vdW-DF2 search for a saddle and its ends in our DFT code, with the learned potential PET-MAD choosing the steps, 2 runs (100 atoms): 1,181 to 3,140 s each on 16 vCPUs (AMD EPYC).", "rev-vdW-DF2 relaxation of a slab in our DFT code (96 atoms): 26 s on 16 vCPUs (AMD EPYC).", "rev-vdW-DF2 single point on a slab in our DFT code, with a search for lower electronic states, 3 runs (96 to 100 atoms): 18 to 761 s each on 16 vCPUs (AMD EPYC).", "r²SCAN+rVV10 single point on a slab in our DFT code, with a search for lower electronic states, 2 runs (96 to 100 atoms): 173 to 200 s each on 16 vCPUs (AMD EPYC).", "optB88-vdW single point on a slab in our DFT code, with a search for lower electronic states, 2 runs (96 to 100 atoms): 42 to 73 s each on 16 vCPUs (AMD EPYC).", "RPBE single point on a slab in our DFT code, with a search for lower electronic states, 2 runs (96 to 100 atoms): 36 to 67 s each on 16 vCPUs (AMD EPYC).", "searches for saddles and their ends with a learned potential, and not DFT (100 atoms): 16 s on one shared H100.", "rev-vdW-DF2 force constants of an adsorbate by finite differences in our DFT code (100 atoms): 499 s on 16 vCPUs (AMD EPYC)."]}